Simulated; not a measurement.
{"formula": "MgGeO3", "space_group": "C2/c", "property": "point defect", "of": {"defect": "Ge on Mg's site", "site": ["Mg", "4e", 0, 0.0926, 0.25]}, "method": {"name": "HSE06 supercell at one k-point, with the atoms held where r²SCAN left them after a search in PBEsol, and corrected for its size", "program": "VASP 6.6.1, with our DFT code for the band gap and the permittivities, and pydefect 0.10.1 for the correction", "known_error": "This sort of defect wasn't checked systematically, but donors' levels deeper than 0.1 eV were 0.3 eV from measured ones on average, and anion vacancies' 0.5 eV."}, "notes": ["Only the nearest neighbours are listed, so longer bonds may be left out.", "The remaining notes are on the crystal's structure and ground state.", "The gap in r²SCAN is typically 20 to 30% too narrow, by our tests."], "caution": "Some of these results are doubtful; see the notes after them.", "values": {"host_band_gap_eV": 4.59, "stable_charges": [2, 0], "further_charges_may_be_stable": true, "transition_levels": [{"charges": "+2/0", "above_valence_band_eV": 3.37, "below_conduction_band_eV": 1.22}]}, "structure": {"cell": {"a": 9.604, "b": 8.931, "c": 5.163, "beta": 100.84}, "sites": [["Mg", "4e", 0, 0.0926, 0.25], ["Mg", "4e", 0, 0.7305, 0.25], ["Ge", "8f", 0.1997, 0.4052, 0.29], ["O", "8f", 0.116, 0.0904, 0.6309], ["O", "8f", 0.1172, 0.2566, 0.1182], ["O", "8f", 0.1389, 0.4302, 0.5981]], "relaxed_in": "r²SCAN", "starting_structure": "a measured one from the Crystallography Open Database"}, "ground_state": {"method": "r²SCAN", "program": "our DFT code", "energy_above_hull_meV_per_atom": 0, "magnetic_order": "none"}, "notes_on_the_results": {"notes": ["Charges from +2 to 0 were calculated, in a supercell of 80 atoms whose images lie 10.0 Å apart. There, at one mean-value k-point, away from Γ, VASP relaxed ten defect structures with PBEsol, and then, with r²SCAN, the best at each charge that the defect held. A relaxation stops, often at its first step in the second functional, once it is predicted to gain under 4 meV more in the first or 8 meV in the second, and that gain is counted. One that runs out of steps may have up to 50 meV left. The size correction (after Kumagai and Oba) uses a static permittivity of 7.5 to 9.0 by axis. Of two sites it is on the one that is lowest at a charge of +2, by 0.60 eV in PBEsol. Its other charges were started only there, and on another site its levels may differ.", "VASP then ran HSE06 on three of the defect's structures and on the perfect cell, with the atoms held. Those are the states that were stable in r²SCAN or might become so, and the hybrid hasn't tested any other charge. The valence-band top is the perfect cell's highest level, moved by r²SCAN's step from its k-point to the true top, and the gap of 4.6 eV is HSE06's by our DFT code.", "As the Fermi level rises through the gap, the defect's charge goes from +2 to 0. (+2/0) lies 3.37 eV above the valence-band top and 1.22 eV below the conduction-band bottom. It takes more than one electron at once (negative U), and there the charge +1 lies 0.23 eV higher. No negative state was found to be stable in the gap.", "Counting from the valence-band top, the study from r²SCAN's energies, in the same gap, has (+2/0) at 3.36 eV.", "At a charge of +2, it has 6 O at 1.90 to 1.97 Å, where Mg had 6 O at 2.04 to 2.13 Å. At a charge of 0, it has 6 O at 2.06 to 2.41 Å, where Mg had 6 O at 2.04 to 2.13 Å.", "No run was made at a negative charge, since the search stops where PBEsol shows no level of the defect's own for more electrons, so such a state isn't ruled out.", "HSE06 often makes so wide a gap too narrow, by a few tenths of an eV or, in the widest, by over 2 eV, so levels may lie further from one edge or both than is given, and one just inside the true gap may be missed."]}, "run_times": {"this_property": ["Our DFT code, r²SCAN single point (20 atoms, 48 k-points): 9 s on 4 vCPUs (AMD EPYC).", "Our DFT code, HSE06 single point with band energies (20 atoms, 30 k-points, bands at 1 k-point): 48 s on 16 vCPUs (AMD EPYC).", "Our DFT code, r²SCAN single point with band energies (20 atoms, 90 k-points, bands at 4 k-points): 15 s on 4 vCPUs (AMD EPYC).", "Our DFT code, r²SCAN DFPT Γ-point phonons, permittivity and Born charges with their ground state (20 atoms, 48 k-points, further k-points of its own for the field's response): 42 s on 16 vCPUs (AMD EPYC).", "pydefect, finite-size charge corrections, 9 runs: 2 to 3 s each on 4 vCPUs, summing to 20 s.", "Its runs, timed or not, include those on the perfect crystal, and the semilocal search for the defect's structures."]}}